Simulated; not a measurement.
{"formula": "NiIrSn2", "space_group": "Pnnm", "property": "electric field gradients and quadrupole couplings", "method": {"name": "r²SCAN", "program": "our DFT code", "known_error": "These runs use's own PAW data, which differ from the ground state's."}, "notes": ["The gradients are for atoms at rest. Vzz is the tensor's principal value of largest size. A coupling is the size of eQVzz/h, for the isotope's tabulated quadrupole moment Q (Stone, IAEA, INDC(NDS)-0833, 2021).", "Spin–orbit coupling is left out, which can move the gradients at and beside Ir and Sn. In our tests it moved some heavy elements' by next to nothing, and Bi's in Bi₂Se₃ by over half."], "caution": "Some of these results are doubtful; see the notes after them.", "structure": {"cell": {"a": 5.288, "b": 7.005, "c": 3.978}, "sites": [["Ni", "2a", 0, 0, 0], ["Ir", "2d", 0, 0.5, 0.5], ["Sn", "4g", 0.2551, 0.3316, 0]], "relaxed_in": "r²SCAN", "starting_structure": "a guess, made by putting other elements into another crystal's structure, and relaxing or resizing it with learned potentials"}, "values": {"sites": {"Ni": {"Vzz_1e21_V_per_m2": -6.13, "asymmetry": 0.1, "isotope": "61Ni", "quadrupole_coupling_size_MHz": 24.0, "highest_NQR_line_MHz": 12.0}, "Ir": {"Vzz_1e21_V_per_m2": -23.2, "asymmetry": 0.62, "Vzz_axis": "along a (towards a neighbouring Ni)", "isotope": "191Ir", "quadrupole_coupling_size_MHz": 458, "highest_NQR_line_MHz": 243}, "Sn": {"Vzz_1e21_V_per_m2": 15.3, "asymmetry": 0.45}}}, "ground_state": {"method": "r²SCAN", "program": "our DFT code", "energy_above_hull_meV_per_atom": 0, "magnetic_order": "none"}, "notes_on_the_results": {"notes": ["By Löwdin's projections in our DFT code, Ir's d orbitals hold 8.22 electrons, and dxy + dx²−y² − (dxz + dyz)/2 − dz² is +0.12, with z along the axis of Vzz. These counts move charge from anions to cations, so they compare only between sites with like neighbours, and to about 0.03 electron. A positive imbalance makes Vzz more positive, but uneven p orbitals, which aren't counted, often outweigh it.", "The gradient at Ir is less sure than the known error says.", "The gradient at Ni is less sure than the known error says. In our repeats of gradients over 0.3 × 10²¹ V/m² that passed our other checks, our DFT code's and VASP's sizes differed by over a quarter at 17 of 48 sites of Ni, against 4% of the sites of most other elements.", "At Ni and Sn, a coarser mesh of k-points may change the gradient by up to a quarter, or by 0.04 × 10²¹ V/m² where it is small."]}, "run_times": {"this_property": ["Our DFT code, r²SCAN single point with electric field gradients (8 atoms, 2,640 k-points): 2.6 min on 4 vCPUs (Intel Xeon).", "Our DFT code, r²SCAN single point with electric field gradients on a coarser k-mesh as a check (8 atoms, 1,260 k-points): 60 s on 4 vCPUs (Intel Xeon).", "Our DFT code, r²SCAN single point (8 atoms, 630 k-points): 38 s on 4 vCPUs (AMD EPYC).", "Together these used 17 vCPU-minutes."]}}